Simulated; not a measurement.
{"formula": "BaMnSi2S6", "space_group": "C2/c", "property": "magnetic ground state among collinear orders", "method": {"name": "r²SCAN", "program": "dft", "known_error": "On insulators without a U in our tests, it told rightly whether a magnet has a net moment or is an antiferromagnet in 124 of 135, missed measured ordered moments by 0.4 μB on average, and gave an order to 9 of 22 that really have none. Its competing phases and elements may have used any of our builds. Put on one zero, their energies agreed within 0.13 meV per atom in nine of ten, but about one magnetic run in fifty ended in another state."}, "notes": ["The moments are spins alone, and a site's is that within a sphere whose radius is about 0.4 of its atom's shortest bond."], "caution": "Some of these results are doubtful; see the notes after them.", "values": {"magnetic_order": "antiferromagnetic", "kind_of_order_is_decided_in_this_method": true, "net_moment_μB_per_formula_unit": 0.0, "site_moments_μB": {"Mn": [4.37, -4.37]}, "list_of_orders": [{"order": "the ground state's order (spins opposed in all of the Mn–Mn pairs at 4.14 Å and none at 6.94 Å)", "energy_meV_per_magnetic_atom": -9.8}, {"order": "spins opposed in all of the Mn–Mn pairs at 4.14 Å and half at 6.94 Å", "energy_meV_per_magnetic_atom": -9.6}, {"order": "spins opposed in all of the Mn–Mn pairs at 4.14 Å and all at 6.94 Å", "energy_meV_per_magnetic_atom": -9.6}, {"order": "spins opposed in half of the Mn–Mn pairs at 4.14 Å and all at 6.94 Å", "energy_meV_per_magnetic_atom": -8.4}, {"order": "parallel spins", "energy_meV_per_magnetic_atom": 0}]}, "structure": {"cell": {"a": 12.43, "b": 11.466, "c": 6.672, "beta": 107.33}, "sites": [["Ba", "4e", 0, 0.1928, 0.25], ["Mn", "4e", 0, 0.607, 0.25], ["Si", "8f", 0.2181, 0.0903, 0.7738], ["S", "8f", 0.1071, 0.4285, 0.1364], ["S", "8f", 0.1383, 0.0276, 0.0062], ["S", "8f", 0.1583, 0.2586, 0.696]], "relaxed_in": "r²SCAN", "starting_structure": "a calculated one from the Alexandria database"}, "ground_state": {"method": "r²SCAN", "program": "dft", "energy_above_hull_meV_per_atom": 73}, "notes_on_the_results": {"notes": ["By their coarse meshes of k-points, the list's energies can be several meV off.", "Spins are opposed in all of the Mn–Mn pairs at 4.14 Å. The spins form alternating (1 0 −1) layers, 3.2 Å apart.", "This is the lowest state found from nine collinear starts. The list's distances and energies, per Mn, are from rougher runs with fewer k-points, on the structure relaxed from parallel spins. With the full k-points, and relaxed only where that promised a gain, this state lies 9.9 meV per Mn below parallel spins. Relaxing this order promised next to no gain, so its structure is the one to which the parallel start relaxed. The list leaves out further states, from −8.1 up.", "Without a U, the gap in r²SCAN of a compound with moments on an open d shell can be several times too narrow."]}}